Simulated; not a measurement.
{"formula": "Ba4Sn3O10", "space_group": "I4/mmm", "property": "point defect", "of": {"defect": "La on Ba's site", "site": ["Ba", "4e", 0, 0, 0.2969]}, "method": {"name": "r²SCAN supercell at one k-point, searched from several starting structures in PBEsol, relaxed in VASP, given its energies by single points in our DFT code, corrected for its size, and set against HSE06's band edges", "program": "VASP 6.6.1 for the supercells' structures, with our DFT code for their energies, our DFT code for the band edges and the permittivity, and pydefect 0.10.1 for the correction", "known_error": "Twenty donors' levels were 0.15 eV from measured ones on average, but the seven deeper than 0.1 eV were 0.4 off and the worst 1.4; formation energies were 0.5 eV off for Schottky and Frenkel pairs, nearly all in halides, and a like calculation of neutral oxygen vacancies was 0.8 eV off. All those tests but the oxygen vacancies' had VASP's energies for the supercells, and not our DFT code's. The cells weren't relaxed again in our DFT code, which would usually change the energies only slightly."}, "notes": ["Charges from +1 to −1 were calculated, in a supercell of 85 atoms whose images lie 9.3 Å apart. There, at one mean-value k-point, away from Γ, VASP relaxed eleven defect structures with PBEsol, and then, with r²SCAN, the best at each charge that the defect held. A relaxation stops, often at its first step in the second functional, once it is predicted to gain under 4 meV more in the first or 8 meV in the second, and that gain is counted. One that runs out of steps may have up to 50 meV left. The size correction (after Kumagai and Oba) uses a static permittivity of 14.9 to 18.6 by axis. Of two sites it is on the one that is lowest at a charge of +1, by 0.05 eV in PBEsol. Its other charges were started only there, and on another site its levels may differ.", "The remaining notes are on the crystal's structure and ground state.", "The gap of an oxide of Zn, Cd, In or tetravalent Sn in r²SCAN is often half the real one."], "caution": "Some of these results are doubtful; see the notes after them.", "values": {"host_band_gap_eV": 3.13, "stable_charges": [1, 0], "further_charges_may_be_stable": true, "transition_levels": [{"charges": "+1/0", "above_valence_band_eV": 3.11, "below_conduction_band_eV": 0.01, "kind": "shallow donor"}], "formation_energy_with_fermi_level_at_valence_band_top_eV": {"+1": -2.6, "0": 0.51}, "formation_energy_with_fermi_level_in_mid_gap_eV": -1.04, "growth_for_these_energies": {"favours_the_defect": "most", "chemical_potentials_from_elements_at_0_K_eV": {"La": -4.47, "Ba": -2.84}, "in_equilibrium_with": ["elemental Sn", "solid BaSnO₃ from the Materials Project", "solid La₂O₃ from the Materials Project"]}}, "structure": {"cell": {"a": 4.143, "c": 29.83}, "sites": [["Ba", "4e", 0, 0, 0.2969], ["Ba", "4e", 0, 0, 0.4313], ["Sn", "2a", 0, 0, 0], ["Sn", "4e", 0, 0, 0.1387], ["O", "4c", 0, 0.5, 0], ["O", "4e", 0, 0, 0.0692], ["O", "4e", 0, 0, 0.2078], ["O", "8g", 0, 0.5, 0.1379]], "relaxed_in": "r²SCAN", "starting_structure": "a calculated one from the Alexandria database"}, "ground_state": {"method": "r²SCAN", "program": "our DFT code", "energy_above_hull_meV_per_atom": 0, "magnetic_order": "none"}, "notes_on_the_results": {"notes": ["Aligned by the mean electrostatic potential, HSE06's valence-band top lies 0.82 eV below r²SCAN's, and its conduction-band bottom 0.14 eV above r²SCAN's, whose gap is 2.17 eV with the supercell's settings. These values leave out spin–orbit coupling, which hardly changes the ground state's gap. Unless it is said below, a deep level stays put while those edges move, so its depth changes by that edge's shift.", "The formation energies and levels are from single points in our DFT code with r²SCAN, at the same k-point, on the structures that VASP relaxed: the perfect cell's and the defect's at a charge of +1. The elements' energies are our DFT code's too, as the chemical potentials are. The structures, the spins, the orbitals that decide which states count and the band masses are VASP's. So are r²SCAN's own gap and band edges above.", "The level (+1/0) is shallow: no deeper state of its electron was found by a search that began in PBEsol, and a hydrogen-like model with a calculated band mass of 0.34 free-electron masses binds it by roughly 0.015 eV.", "At a charge of +1, it has 9 O at 2.57 to 2.73 Å, where Ba had 9 O at 2.66 to 2.93 Å.", "Where La has a partly filled d or f shell, its levels are less sure, since r²SCAN misplaces such a shell. At a charge of −1 the extra electrons spread widely from each of the search's usual starting structures that settled in PBEsol, whose conduction band lies too low. So four distorted starting structures were relaxed again at a k-point where that band lies 1.40 eV higher. None gave a settled structure with those electrons localised in the gap. A DX centre isn't ruled out.", "O₂ is taken as no richer than at 1000 K and 1 bar, and all else is at 0 K. With the Fermi level less than 2.60 eV above the valence-band top its energy is below zero, so it would form until it had pushed the Fermi level back.", "Only the nearest neighbours are listed, so longer bonds may be left out. HSE06 often makes so wide a gap too narrow, by a few tenths of an eV or, in the widest, by over 2 eV, so levels may lie further from one edge or both than is given, and one just inside the true gap may be missed. The edges' error also passes into the formation energies of charged states, and of those with a shallow or localised carrier."]}, "run_times": {"this_property": ["Our DFT code, r²SCAN single point, 3 runs: from 8 s (17 atoms, 49 k-points) to 31 s (85 atoms, 1 k-point, charged cell) on 4 vCPUs, summing to 68 s.", "Our DFT code, HSE06 single point with band energies (17 atoms, 49 k-points, bands at 2 k-points): 71 s on 16 vCPUs (AMD EPYC).", "Our DFT code, r²SCAN single point with band energies (17 atoms, 81 k-points, bands at 4 k-points): 13 s on 4 vCPUs (AMD EPYC).", "Our DFT code, r²SCAN DFPT Γ-point phonons, permittivity and Born charges with their ground state (17 atoms, 81 k-points, further k-points of its own for the field's response): 46 s on 16 vCPUs (AMD EPYC).", "pydefect, finite-size charge corrections, 11 runs: 2 to 3 s each on 4 vCPUs (AMD EPYC), summing to 23 s.", "Its runs, timed or not, include those on the perfect crystal, and any on an element, but not those behind its hull of competing phases."]}}